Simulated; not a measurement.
{"formula": "WO3", "space_group": "P4/nmm", "property": "point defect", "of": {"defect": "W vacancy"}, "method": {"name": "r²SCAN supercell at one k-point, searched from several starting structures in PBEsol, corrected for its size, and set against HSE06's band edges", "program": "VASP 6.6.1, with our DFT code for the band edges and the permittivity, and pydefect 0.10.1 for the correction", "known_error": "This sort of defect wasn't checked systematically, but donors' levels deeper than 0.1 eV were 0.4 eV from measured ones on average, and anion vacancies' 0.6 eV; formation energies were 0.5 eV off for Schottky and Frenkel pairs, nearly all in halides, and a like calculation of neutral oxygen vacancies was 0.8 eV off."}, "notes": ["Charges from +2 to −6 were calculated, in a supercell of 64 atoms whose images lie 10.6 Å apart. There, at one mean-value k-point, away from Γ, VASP relaxed 57 defect structures with PBEsol, and then, with r²SCAN, the best at each charge that the defect held. A relaxation stops, often at its first step in the second functional, once it is predicted to gain under 4 meV more in the first or 8 meV in the second, and that gain is counted. One that runs out of steps may have up to 50 meV left. The size correction (after Kumagai and Oba) uses a static permittivity taken as 8 to over 200 by axis. In our DFT code's perturbation theory with r²SCAN a polar vibration is imaginary, at 167i cm⁻¹, so the crystal has no static permittivity of its own, and that vibration is taken as real and very soft.", "The band edges are HSE06's, by our DFT code, 1.7 eV apart. Aligned by the mean electrostatic potential, HSE06's valence-band top lies 0.66 eV below r²SCAN's, and its conduction-band bottom 0.24 eV above r²SCAN's, whose gap is 0.81 eV with the supercell's settings. These values leave out spin–orbit coupling, which narrows the ground state's gap by 0.05 eV. Unless it is said below, a deep level stays put while those edges move, so its depth changes by that edge's shift.", "Each charge's spin was chosen at a k-point that splits degenerate levels, and in PBEsol unless another came close there, so a higher one may be the true one. Only the nearest neighbours are listed, so longer bonds may be left out.", "The remaining notes are on the crystal's structure and ground state.", "A real form can lie above another if it is made at high pressure or temperature. DFT can also misrank two forms, as r²SCAN puts rutile above anatase, and hcp Co above bcc."], "caution": "Some of these results are doubtful; see the notes after them.", "structure": {"origin_choice": 2, "cell": {"a": 5.3, "c": 3.97}, "sites": [["W", "2c", 0.25, 0.25, 0.0702], ["O", "2c", 0.25, 0.25, 0.5083], ["O", "4d", 0, 0, 0]], "relaxed_in": "r²SCAN", "starting_structure": "a calculated one from the Materials Project"}, "values": {"stable_charges": null, "transition_levels": null}, "ground_state": {"method": "r²SCAN", "program": "our DFT code", "energy_above_hull_meV_per_atom": 10, "magnetic_order": "none"}, "notes_on_the_results": {"notes": ["By its imaginary polar vibration the perfect crystal would distort at 0 K, and these numbers are for the undistorted form.", "In our DFT code's perturbation theory with r²SCAN a polar vibration at Γ is imaginary, at 167i cm⁻¹, so the crystal would distort, unless zero-point motion or heat holds it. The numbers below are for its undistorted form, and may include some of that distortion's gain. Any correction for the cell's size uses a stand-in for its permittivity. So they are printed only as calculated, and, whatever is said below, none counts as a value.", "The defect's levels aren't settled, since at a charge of −3 and −4 the whole cell rearranged. Started from the same rearrangement, the perfect supercell falls by 0.14 eV in PBEsol, so at the search's rough settings the crystal itself isn't stable.", "The study goes on without counting those runs of the defect, so none of the numbers below is settled. That leaves no calculated state at a charge of −3 and −4, though one there may be stable. It may lie far lower, so any formation energy below may be far too high, and any charge beyond those that were calculated is a guess. Started from the distortion around one of the defect's states, the perfect supercell falls by 0.16 eV in PBEsol, and each state's energy may hold a gain of that kind. As the Fermi level rises through the gap, the defect's charge goes from +2 to +1, then −1, then −2, then −6. (+2/+1) lies 0.92 eV above the valence-band top and 0.79 eV below the conduction-band bottom. (+1/−1) lies 0.95 eV above the valence-band top and 0.76 eV below the conduction-band bottom. It takes more than one electron at once, but there the charge 0 lies 0.04 eV higher, so near that a negative U isn't shown. (−1/−2) lies 1.05 eV above the valence-band top and 0.66 eV below the conduction-band bottom. (−2/−6) isn't settled: at a charge of −3, a state that holds its hole may be missing. The charge of −2 may not be stable at all, since the state at a charge of −5 may lie lower.", "At a charge of −6, its 5 nearest O (at first 1.74 to 1.89 Å away) move about 0.2 Å outwards. At a charge of −2, with two unpaired electrons and 96% of the atoms' spin on two O, one O atom nearby moves 1.2 Å, and then has 1 O at 1.21 Å. At a charge of −1, with one unpaired electron and 78% of the atoms' spin on two O, one O atom nearby moves 2.0 Å, into the empty site, and then has 2 O at 1.34 to 1.36 Å. At a charge of +1, with one unpaired electron and 92% of the atoms' spin on two O, one O atom nearby moves 1.4 Å, and then has 2 O at 1.37 to 1.61 Å, while 2 other O atoms move 0.8 to 1.4 Å, and 4 atoms have between them formed 2 O–O bonds of 1.25 to 1.37 Å. At a charge of +2, one O atom nearby moves 1.5 Å, and then has 1 O at 1.26 Å, while one other O atom moves 1.5 Å towards the site, and 4 atoms have between them formed 2 O–O bonds of 1.25 Å.", "Formation energy, not settled: 7.03 eV with the Fermi level in mid-gap (5.32 eV at the valence-band top and 4.75 eV at the conduction-band bottom), under the conditions of growth that favour the defect most, with a chemical potential, counted from the element at 0 K, of −5.91 eV for W, in equilibrium with O₂ gas at 1000 K and 1 bar. Under the conditions that favour it least, it costs 2.53 eV more.", "At a charge of −1 the defect can capture a hole from the valence-band top, which frees 0.91 eV. Its luminescence isn't settled, since its levels aren't, so these numbers are only for information. The atoms then move, by 14.6 amu^½ Å in mass-weighted distance, and give 0.93 eV to phonons, which is more than that, so it gives off no light. Of that relaxation, 0.29 eV is the correction for the cell's size, mostly for the ions' polarisation beyond it. The motion and its forces are only those within the cell. By the forces that set off that motion, the phonons' mean energy is 41 meV, and so the Huang–Rhys factor is 23. The two states' parabolas cross 0.00 eV up, which is the classical barrier to capture without light. Any error in HSE06's gap passes into these energies. This capture is at the level (0/−1), 0.91 eV above the valence-band top and 0.80 eV below the conduction-band bottom. That isn't among the levels above, since the state at a charge of 0 misses being stable by 0.04 eV where it comes nearest. In that state, one O atom nearby moves 1.7 Å, and then has 2 O at 1.24 to 1.33 Å, while one other O atom moves 1.1 Å towards the site.", "At a charge of −3 at least one starting structure didn't settle, or rearranged the whole cell, and is left out. At a charge of −4 or above, the vacancy's holes can bond the anions around it in many ways. So further starting structures brought those anions together, or moved one towards the empty site. The most promising new structures, if any, were also relaxed in r²SCAN, and count where it finds them clearly lower. A still lower one isn't ruled out. At a charge of −6 the correction for the cell's size is −0.5 eV. It takes the charge as a point, and hasn't been tested here at so high a charge, so what rests on that state is less sure than usual. Not every starting structure settled in the search for a distortion that traps an electron at a charge of +2, so a lower state at a charge of +1 may have been missed.", "These further numbers aren't settled. States at a charge of −3 and −4 aren't counted, since the whole cell rearranged. If they are counted, then by r²SCAN's own states, at +2, +1, 0, −1, −2, −3, −4 and −6, (−2/−6) lies 0.26 eV below the conduction-band bottom, (−3/−4) lies 0.22 eV inside the conduction band, the uncounted state at a charge of −3 misses being stable by 1.30 eV and the uncounted state at a charge of −4 misses being stable by 1.79 eV. A rearranged cell's energy may include the 0.14 eV that the perfect supercell gains too. At a charge of +1 the search for a trapped electron found one that is bound by 0.37 eV, but its level reached the gap's other edge, where this method can't follow it. The distortion that traps the electron costs 0.64 eV, so that its light would peak at 0.70 eV. With a calculated band mass of 1.6 free-electron masses, a hydrogen-like model would bind the hole at a charge of −5 by roughly 0.095 eV.", "The remaining notes are on the crystal's structure and ground state.", "The crystal lies 10 meV per atom above another structure of this formula, a measured one (COD 2106293) in space group P-1.", "At its size, the gap in r²SCAN is typically 20 to 40% too narrow, by our tests, and can be under half the real one."]}, "run_times": {"this_property": ["Our DFT code, r²SCAN single point (8 atoms, 72 k-points): 5 s on 4 vCPUs (AMD EPYC).", "Our DFT code, HSE06 single point with band energies (8 atoms, 175 k-points, bands at 4 k-points): 40 s on 16 vCPUs (AMD EPYC).", "Our DFT code, r²SCAN single point with band energies (8 atoms, 250 k-points, bands at 4 k-points): 7 s on 4 vCPUs (AMD EPYC).", "Our DFT code, r²SCAN DFPT Γ-point phonons, permittivity and Born charges with their ground state (8 atoms, 200 k-points, 891-point k-mesh for the density and further k-points of its own for the field's response): 42 s on 16 vCPUs (AMD EPYC).", "pydefect, finite-size charge corrections, 66 runs: 2 to 5 s each on 4 vCPUs, summing to 3.2 min.", "Its runs, timed or not, include those on the perfect crystal, and any on an element, but not those behind its hull of competing phases."]}}